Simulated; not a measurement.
{"formula": "LaIr2SnAs", "space_group": "P4/nmm", "property": "electric field gradients and quadrupole couplings", "method": {"name": "r²SCAN", "program": "dft", "known_error": "These runs use's own PAW data, which differ from the ground state's."}, "notes": ["The gradients are for atoms at rest. Vzz is the tensor's principal value of largest size. A coupling is the size of eQVzz/h, for the isotope's tabulated quadrupole moment Q (Stone, IAEA, INDC(NDS)-0833, 2021). A site's number counts its element's sites in the structure's order.", "Spin–orbit coupling is left out, which can move the gradients at and beside Ir and Sn. In our tests it moved some heavy elements' by next to nothing, and Bi's in Bi₂Se₃ by over half."], "caution": "Some of these results are doubtful; see the notes after them.", "values": {"sites": {"La": {"Vzz_1e21_V_per_m2": -1.9, "asymmetry": 0.0, "isotope": "139La", "quadrupole_coupling_size_MHz": 9.45, "highest_NQR_line_MHz": 2.03}, "Ir1": {"Vzz_1e21_V_per_m2": -1.44, "asymmetry": 0.0, "Vzz_axis": "along c", "isotope": "191Ir", "quadrupole_coupling_size_MHz": 28.4, "highest_NQR_line_MHz": 14.2}, "Ir2": {"Vzz_1e21_V_per_m2": -6.4, "asymmetry": 0.0, "Vzz_axis": "along c (towards a neighbouring Sn)", "isotope": "191Ir", "quadrupole_coupling_size_MHz": 126, "highest_NQR_line_MHz": 63.2}, "Sn": {"Vzz_1e21_V_per_m2": -5.23, "asymmetry": 0.0}, "As": {"Vzz_1e21_V_per_m2": -4.93, "asymmetry": 0.0, "isotope": "75As", "quadrupole_coupling_size_MHz": 37.1, "highest_NQR_line_MHz": 18.5}}}, "structure": {"origin_choice": 2, "cell": {"a": 4.488, "c": 10.171}, "sites": [["La", "2c", 0.25, 0.25, 0.2684], ["Ir", "2a", 0.75, 0.25, 0], ["Ir", "2c", 0.25, 0.25, 0.6016], ["Sn", "2c", 0.25, 0.25, 0.8622], ["As", "2b", 0.75, 0.25, 0.5]], "relaxed_in": "r²SCAN", "starting_structure": "a calculated one from the Open Quantum Materials Database"}, "ground_state": {"method": "r²SCAN", "program": "dft", "energy_above_hull_meV_per_atom": 21, "magnetic_order": "none"}, "notes_on_the_results": {"notes": ["By Löwdin's projections in the DFT code, Ir1's d orbitals hold 8.17 electrons, and dxy + dx²−y² − (dxz + dyz)/2 − dz² is −0.18, with z along the axis of Vzz; Ir2's d orbitals hold 8.09 electrons, and dxy + dx²−y² − (dxz + dyz)/2 − dz² is −0.24, with z along the axis of Vzz. These counts move charge from anions to cations, so they compare only between sites with like neighbours, and to about 0.03 electron. A positive imbalance makes Vzz more positive, but uneven p orbitals, which aren't counted, often outweigh it.", "The gradient at Ir1 and Ir2 is less sure than the known error says.", "At La, Sn and As, a coarser mesh of k-points may change the gradient by up to a quarter, or by 0.04 × 10²¹ V/m² where it is small."]}, "run_times": {"this_property": ["r²SCAN single point with electric field gradients (10 atoms, 1,960 k-points): 2.9 min on 4 vCPUs (Intel Xeon).", "r²SCAN single point with electric field gradients on a coarser k-mesh as a check (10 atoms, 968 k-points): 1.8 min on 4 vCPUs (Intel Xeon).", "r²SCAN single point (10 atoms, 432 k-points): 32 s on 4 vCPUs (AMD EPYC).", "Together these used 21 vCPU-minutes."]}}